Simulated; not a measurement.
{"formula": "ZnIn2CrCl6", "space_group": "Cm", "property": "refractive index and optical absorption", "method": {"name": "r²SCAN+U+rVV10 by independent particles, moved to HSE06's gap, without excitons, local fields, phonons or spin–orbit coupling", "program": "dft", "known_error": "We have no test on magnets, and in our tests on 54 other crystals with direct gaps over 1.2 eV, it missed the refractive index measured below the gap by 3% on average."}, "notes": ["In a magnet one shift for all transitions is crude, and those within an ion's own shell, which colour many such crystals, are missing.", "Spin–orbit coupling, which is left out, may change the gap and this spectrum.", "The onsets share the error of HSE06's gap. In our tests on 44 magnetic insulators of 3d metals, HSE06 missed the measured gap, mostly an edge of absorption, by 0.7 eV on average, and was usually too wide.", "The remaining notes are on the crystal's structure and ground state.", "In our tests on five chlorides and bromides, the gap in r²SCAN with a U was up to 1.5 eV too narrow.", "r²SCAN+U+rVV10 can choose the wrong magnetic order, or give one to a crystal that really has none."], "caution": "Some of these results are doubtful; see the notes after them.", "structure": {"cell": {"a": 11.753, "b": 6.917, "c": 8.178, "beta": 127.94}, "sites": [["Zn", "2a", 0, 0, 0], ["In", "2a", 0.2035, 0, 0.6515], ["In", "2a", 0.7519, 0, 0.1602], ["Cr", "2a", 0.4782, 0, 0.3641], ["Cl", "2a", 0.197, 0, 1.0163], ["Cl", "2a", 0.7749, 0, 0.7218], ["Cl", "4b", 0.0437, 0.2609, 0.2131], ["Cl", "4b", 0.4451, 0.248, 0.5265]], "relaxed_in": "r²SCAN+U+rVV10 (U = 1 eV on Cr)", "starting_structure": "a calculated one from the Alexandria database"}, "values": {"refractive_index_at_long_wavelengths": 1.92, "electronic_permittivity": 3.68, "refractive_index_at_589_nm": 1.97, "refractive_index_at_589_nm_by_polarisation": {"nearly perpendicular to the ab plane": 1.95, "along b": 1.97, "at 8° from a": 1.98}, "birefringence_at_long_wavelengths": 0.021, "birefringence_at_589_nm": 0.025, "abbe_number": 26, "onset_of_direct_absorption_at_1_per_μm_eV": 4.06, "onset_above_band_gap_eV": 0.78, "onset_of_direct_absorption_at_10_per_μm_eV": 5.12, "direct_absorption_at_589_nm_per_μm": 0, "efficiency_of_an_ideal_solar_cell_0.5_μm_thick_by_direct_absorption_percent": 0.6}, "ground_state": {"method": "r²SCAN+U+rVV10", "program": "dft", "energy_above_hull_meV_per_atom": 38, "magnetic_order": "antiferromagnetic"}, "notes_on_the_results": {"notes": ["Every transition is moved up by 1.58 eV, which makes the least direct gap 3.30 eV, as in HSE06. The band gap in HSE06 is 3.28 eV, and without phonons nothing is absorbed between the two.", "The transition across r²SCAN+U+rVV10's least direct gap is forbidden or nearly so: its Kane energy 2|p|²/m is under 0.01 eV. The first transition at that point whose mean Kane energy is 1 eV or more lies 2.25 eV higher.", "Direct absorption that is under 1 per μm, but can still matter in a thick piece, begins at the least direct gap of 3.30 eV.", "Some polarisation reaches 1 per μm at 3.30 eV, but from 3.40 to 4.03 eV none does, and only at 4.69 eV do they all. The first polarisation lies at 24° from a and the last at 28° from a, 3° apart. In between, the strongest absorption falls back to 0.02 per μm, at 3.77 eV.", "Up to 10 eV, the mean ε₂, smoothed by 0.1 eV, has peaks of 4.9 at 6.4 eV and 5.6 at 7.3 eV.", "A weaker band lies below the main absorption, and the onset at 1 per μm may be either's."]}, "run_times": {"this_property": ["HSE06 single point with band energies (20 atoms, 18 k-points, bands at 5 k-points, spin-polarised): 70 s on 16 vCPUs (Intel Xeon).", "r²SCAN+U+rVV10 single point with independent-particle optics (20 atoms, 98 k-points, 199 bands, k·p interpolation between the k-points, spin-polarised): 4.7 min on 16 vCPUs (Intel Xeon).", "r²SCAN+U+rVV10 single point with independent-particle optics (20 atoms, 98 k-points, 1 k-point for the optics, 46 empty bands, spin-polarised): 50 s on 16 vCPUs (AMD EPYC).", "Together these used 1.8 vCPU-hours."]}}